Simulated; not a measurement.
{"formula": "Ti2CuSb3", "space_group": "P-4m2", "property": "a calculation that gave no result", "of": {"calculation": "magnetocrystalline anisotropy", "settings": {"functional": "r2SCAN", "self-consistent": false}}, "method": {"name": "magnetocrystalline anisotropy, for the crystal as relaxed in r²SCAN", "program": "dft"}, "caution": "The crystal's structure or ground state is in some doubt; see the notes after the results.", "structure": {"cell": {"a": 3.782, "c": 8.285}, "sites": [["Ti", "2g", 0, 0.5, 0.2631], ["Cu", "1a", 0, 0, 0], ["Sb", "1b", 0.5, 0.5, 0], ["Sb", "2g", 0, 0.5, 0.6249]], "relaxed_in": "r²SCAN", "starting_structure": "a calculated one from the Materials Project"}, "ground_state": {"method": "r²SCAN", "program": "dft", "energy_above_hull_meV_per_atom": 71, "magnetic_order": "ferromagnetic", "kind_of_order_is_decided_in_this_method": false}, "notes_on_the_results": {"notes": ["The anisotropy is not settled, since the spins' response to spin–orbit coupling could not be solved.", "The remaining notes are on the crystal's structure and ground state.", "The magnetic order is undecided, since the lowest states are too close to rank with confidence. DFT often gives a metal weak moments that the real one lacks, so this one's may not be real."]}, "run_times": {"this_calculation": ["r²SCAN single point with force-theorem magnetic anisotropy, stopped by an error (6 atoms, 432 k-points, spin-polarised): 33 s on 16 vCPUs (AMD EPYC)."]}}